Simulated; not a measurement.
{"material": "amorphous SiO₂/largely crystalline HfO₂ with an oxide layer of 75% Ca and 25% P", "family": "dipole layers between amorphous silica and largely crystalline hafnia", "design": {"dopant": "P", "codopant": "Ca", "share": 75}, "added_cations_1e14_per_cm2": {"Ca": 5.44, "P": 1.81}, "method": "Learned potentials made this structure. NEP89 quenched the two films, and PET-MAD relaxed them, and then, with every mass set to 25 u, melted the middle of the stack at 5000 K, held it at 3200 K for 4.5 ps, cooled it to 1400 K in 9 ps and then to 100 K, and relaxed it. r²SCAN at 500 eV (PAW, Γ point, dipole correction) then relaxed it for up to 12 steps, towards 0.12 eV/Å. Atoms tagged 0 stayed where the potentials put them, and those tagged 2 moved as one body. The undoped stacks' and crystalline oxides' values were calculated beforehand in the DFT code, with the same PAW files. A threshold shift is the vacuum step of a blank, which is the same stack with a layer of HfO₂, less this stack's. In trials with P alone, no chain of bonds joined the silica to the hafnia in 3 of 16 cells. The shift of such a cell is that of two separate faces with the oxide between them, and not of a bonded gate stack.", "check_against_measurements": "This method missed its check: for six elements, differences between mean shifts were 0.32 V off, where 0.25 was allowed and predicting no change gives 0.44. That supports a large change's direction, and not its size. The other quantities are unchecked. No measured shift was compared for Ca. No measured shift was compared for P.", "limits": "There is no silicon channel, gate metal or fixed charge, and the layer was put at the interface by hand. The potentials have no explicit long-range electrostatics. PET-MAD's energies favour large dipoles more than r²SCAN's do, so it probably exaggerates differences between layers. The slab's free faces can set its gap. The melt's height is fixed by an assumed volume for each oxide, which the added thickness mostly repeats.", "note": "This is one small glass. Its step scatters from glass to glass by 0.6 to 1.2 V, depending on the layer, so only the mean of many is a prediction. A state's shares are as the DFT code divides it among the atoms, and another division would give other shares.", "zero_of_the_shifts": "The blank only adds HfO₂ to HfO₂, which should shift nothing, yet its vacuum step lies 0.26 ± 0.05 V from that of the stack with no layer, for an unknown cause. So the zero of these shifts is unsure by about that much, and those from the blank were mostly more negative than the measured ones.", "threshold_shift_of_all_cells_V": {"mean": -0.69, "standard_error": 0.088, "cells": 128, "mean_from_the_stack_with_no_layer": -0.425}, "r2SCAN": {"vacuum_step_hafnia_less_silica_eV": -0.442, "slab_gap_eV": 3.578, "highest_filled_state_shares": {"O": 0.93, "Si": 0.02, "Hf": 0.03, "Ca": 0.02, "P": 0.0}, "lowest_empty_state_shares": {"O": 0.61, "Si": 0.38, "Hf": 0.0, "Ca": 0.01, "P": 0.0}, "threshold_shift_V": -0.825, "largest_force_left_eV_per_angstrom": 0.192, "dopants": {"Ca": {"effective_coordination_number": 4.95, "oxygen_bond_angstrom": 2.377, "share_of_its_oxygens_on_Si": 0.35, "share_of_its_oxygens_on_Hf": 0.57}, "P": {"effective_coordination_number": 3.92, "oxygen_bond_angstrom": 1.537, "share_of_its_oxygens_on_Si": 0.12, "share_of_its_oxygens_on_Hf": 0.5}}, "Si_O_Si_bridges": 44, "oxygens_on_one_Si": 8, "O_O_bonds": 0}, "structure_from_the_learned_potentials": {"cell_angstrom": [10.5, 10.5, 29.0], "elements": "O O Si O O O O O O Si Si O Si Si Si O O O Si O O O Si O O O Si Si O O Si O O O Si O Si O O Si O O O O O Si O Si O Si Si O O Si Si Si O O O O O Si O O O O Si Si O O O O Hf O O Hf Hf O O Hf O O O Hf O O O O O O O O O Hf O O O Hf Hf O O Hf O Hf O O Hf O Hf O Hf O O O Hf O Hf Hf O O O O O Hf Hf O Hf Hf Hf Hf O O O O O O Hf O O O O Hf O O Ca O Ca O P Ca O O Ca O P O O Ca O O Ca O O", "tags": "0111101110000010111110111110000101101110001000100110001101101110110101012112212111112221121122221122211112222121211112222211211211111122112222221111111111111111111", "positions_angstrom": [[4.499, 5.243, 8.107], [1.75, 2.622, 10.038], [5.439, 4.559, 12.191], [6.697, 9.255, 14.085], [2.496, 8.403, 11.809], [5.368, 9.921, 7.937], [8.604, 8.648, 16.02], [9.049, 0.381, 10.033], [6.93, 4.79, 12.949], [0.792, 3.009, 8.757], [7.914, 2.068, 6.483], [8.447, 5.785, 8.616], [2.76, 0.124, 5.743], [0.438, 2.083, 5.972], [7.885, 6.838, 9.735], [2.792, 8.955, 5.329], [1.661, 4.499, 14.788], [8.723, 8.24, 9.575], [8.158, 5.96, 12.899], [5.962, 7.886, 16.14], [10.484, 9.17, 11.387], [0.823, 3.657, 5.588], [3.874, 8.43, 10.91], [5.908, 1.161, 9.928], [7.84, 9.268, 11.762], [7.791, 2.413, 11.179], [1.411, 2.041, 11.556], [3.788, 9.513, 8.13], [1.086, 4.467, 8.039], [6.609, 2.054, 5.478], [2.963, 7.455, 6.16], [3.895, 6.944, 10.234], [4.731, 3.863, 5.853], [5.348, 2.933, 12.026], [5.027, 6.023, 9.494], [4.02, 1.155, 5.324], [2.116, 2.967, 14.381], [8.039, 6.437, 11.311], [5.201, 8.759, 11.793], [8.201, 5.135, 7.159], [9.337, 1.757, 5.73], [6.716, 5.608, 6.59], [10.298, 1.935, 11.748], [8.079, 3.522, 7.187], [2.84, 0.066, 7.362], [6.01, 0.874, 8.352], [6.315, 7.013, 9.291], [5.057, 2.26, 6.01], [9.622, 5.495, 6.389], [9.195, 1.923, 10.556], [6.287, 1.809, 11.367], [3.342, 8.028, 7.637], [1.396, 0.926, 5.282], [5.08, 5.308, 6.578], [1.366, 9.541, 12.138], [7.257, 8.166, 15.186], [7.493, 1.018, 7.674], [1.938, 0.509, 11.761], [1.986, 3.068, 12.665], [1.676, 6.366, 6.177], [5.494, 4.959, 10.604], [6.441, 9.548, 12.543], [9.781, 2.935, 9.429], [4.261, 6.503, 5.779], [3.589, 9.522, 9.744], [9.642, 5.516, 13.292], [0.707, 5.04, 6.526], [9.026, 9.392, 10.682], [0.707, 1.94, 7.554], [1.329, 1.692, 14.961], [5.08, 1.998, 7.623], [6.185, 0.635, 12.457], [9.041, 4.673, 22.179], [5.612, 10.179, 19.815], [9.018, 10.146, 20.041], [3.789, 2.086, 23.284], [7.289, 2.087, 23.286], [0.249, 7.664, 17.941], [5.538, 6.035, 23.659], [1.957, 8.897, 18.3], [1.992, 10.152, 19.986], [9.068, 7.417, 19.824], [2.01, 7.468, 19.807], [9.085, 8.821, 18.298], [0.285, 8.809, 21.903], [9.042, 3.23, 23.708], [3.789, 8.808, 21.9], [9.024, 4.179, 16.285], [7.002, 2.24, 17.612], [3.793, 6.087, 21.7], [8.93, 2.212, 19.588], [3.65, 4.934, 17.992], [7.284, 8.807, 21.901], [9.034, 9.921, 22.186], [7.287, 6.088, 21.7], [9.035, 0.787, 23.658], [2.037, 4.897, 20.064], [0.285, 6.322, 19.59], [5.537, 9.925, 22.189], [7.294, 3.558, 21.892], [2.038, 3.228, 23.702], [0.237, 1.073, 19.557], [5.566, 2.237, 19.721], [5.465, 3.789, 18.196], [7.311, 4.854, 18.364], [0.29, 6.089, 21.699], [5.542, 4.675, 22.177], [5.538, 0.79, 23.665], [0.286, 7.332, 23.289], [3.596, 7.642, 17.826], [3.788, 7.333, 23.289], [7.257, 8.014, 18.314], [9.033, 8.476, 23.713], [5.401, 4.978, 20.012], [9.196, 3.825, 18.216], [5.37, 7.457, 19.616], [7.207, 6.409, 19.617], [0.288, 2.085, 23.282], [2.037, 6.033, 23.655], [3.792, 3.557, 21.89], [2.038, 0.786, 23.656], [0.285, 0.838, 21.699], [3.65, 2.867, 14.835], [7.246, 1.083, 19.66], [7.284, 7.332, 23.29], [5.681, 4.184, 16.286], [2.048, 3.587, 18.491], [2.037, 9.92, 22.184], [5.329, 8.716, 17.921], [3.714, 6.312, 19.532], [3.657, 10.166, 17.986], [0.375, 2.473, 18.011], [2.06, 2.158, 19.9], [3.703, 2.39, 17.938], [3.795, 0.838, 21.701], [2.037, 8.476, 23.711], [3.837, 1.022, 19.53], [9.226, 4.912, 20.034], [7.285, 0.838, 21.702], [0.29, 3.558, 21.888], [5.534, 8.479, 23.718], [2.041, 4.672, 22.177], [9.038, 6.035, 23.657], [5.54, 3.232, 23.704], [1.965, 5.666, 12.845], [1.64, 9.225, 16.129], [10.405, 5.735, 15.591], [7.907, 0.09, 17.844], [2.226, 8.748, 14.782], [7.359, 3.572, 15.064], [0.447, 5.004, 18.01], [0.22, 10.245, 18.014], [10.316, 0.268, 15.682], [1.086, 9.356, 13.754], [7.165, 0.93, 16.756], [2.15, 7.224, 14.623], [3.523, 9.444, 14.519], [3.968, 5.174, 15.421], [7.663, 6.923, 14.149], [8.015, 1.242, 15.548], [3.648, 0.896, 15.895], [5.832, 0.23, 16.556], [4.244, 5.241, 13.002]]}, "structure_after_r2SCAN": {"cell_angstrom": [10.5, 10.5, 29.0], "elements": "O O Si O O O O O O Si Si O Si Si Si O O O Si O O O Si O O O Si Si O O Si O O O Si O Si O O Si O O O O O Si O Si O Si Si O O Si Si Si O O O O O Si O O O O Si Si O O O O Hf O O Hf Hf O O Hf O O O Hf O O O O O O O O O Hf O O O Hf Hf O O Hf O Hf O O Hf O Hf O Hf O O O Hf O Hf Hf O O O O O Hf Hf O Hf Hf Hf Hf O O O O O O Hf O O O O Hf O O Ca O Ca O P Ca O O Ca O P O O Ca O O Ca O O", "tags": "0111101110000010111110111110000101101110001000100110001101101110110101012112212111112221121122221122211112222121211112222211211211111122112222221111111111111111111", "positions_angstrom": [[4.499, 5.243, 8.107], [1.78, 2.586, 9.975], [5.495, 4.481, 12.061], [6.654, 8.961, 13.897], [2.447, 8.302, 11.656], [5.368, 9.921, 7.937], [8.454, 8.238, 15.815], [9.096, 0.404, 9.903], [7.037, 4.585, 12.698], [0.792, 3.009, 8.757], [7.914, 2.068, 6.483], [8.447, 5.785, 8.616], [2.76, 0.124, 5.743], [0.438, 2.083, 5.972], [7.858, 6.873, 9.656], [2.792, 8.955, 5.329], [2.039, 4.326, 14.697], [8.639, 8.284, 9.398], [8.249, 5.756, 12.687], [5.806, 7.431, 15.791], [10.479, 9.092, 11.115], [0.823, 3.657, 5.588], [3.857, 8.356, 10.838], [5.921, 1.092, 9.922], [7.84, 9.31, 11.611], [7.812, 2.285, 11.214], [1.459, 1.96, 11.472], [3.788, 9.513, 8.13], [1.086, 4.467, 8.039], [6.609, 2.054, 5.478], [2.963, 7.455, 6.16], [3.877, 6.867, 10.181], [4.731, 3.863, 5.853], [5.33, 2.863, 11.914], [5.047, 6.004, 9.46], [4.02, 1.155, 5.324], [2.487, 2.817, 14.214], [8.07, 6.445, 11.198], [5.211, 8.657, 11.662], [8.201, 5.135, 7.159], [9.337, 1.757, 5.73], [6.716, 5.608, 6.59], [10.349, 1.882, 11.706], [8.079, 3.522, 7.187], [2.84, 0.066, 7.362], [6.01, 0.874, 8.352], [6.287, 7.036, 9.229], [5.057, 2.26, 6.01], [9.622, 5.495, 6.389], [9.221, 1.9, 10.536], [6.289, 1.714, 11.366], [3.342, 8.028, 7.637], [1.396, 0.926, 5.282], [5.08, 5.308, 6.578], [1.321, 9.447, 11.92], [7.156, 7.807, 14.937], [7.493, 1.018, 7.674], [1.94, 0.412, 11.605], [2.106, 2.974, 12.533], [1.676, 6.366, 6.177], [5.572, 4.9, 10.486], [6.434, 9.45, 12.413], [9.788, 2.963, 9.442], [4.261, 6.503, 5.779], [3.58, 9.498, 9.725], [9.76, 5.343, 12.994], [0.707, 5.04, 6.526], [9.006, 9.404, 10.508], [0.707, 1.94, 7.554], [1.582, 1.635, 14.853], [5.08, 1.998, 7.623], [6.122, 0.535, 12.446], [8.898, 4.241, 21.709], [5.471, 9.781, 19.385], [8.87, 9.765, 19.606], [3.647, 1.654, 22.815], [7.147, 1.655, 22.817], [0.166, 7.258, 17.469], [5.396, 5.603, 23.19], [1.827, 8.519, 17.902], [1.867, 9.764, 19.562], [8.944, 6.99, 19.318], [1.873, 7.063, 19.38], [8.979, 8.441, 17.817], [0.143, 8.378, 21.433], [8.9, 2.799, 23.239], [3.646, 8.377, 21.43], [8.895, 3.791, 15.805], [6.843, 1.962, 16.983], [3.651, 5.655, 21.231], [8.765, 1.847, 19.132], [3.461, 4.57, 17.545], [7.141, 8.376, 21.432], [8.891, 9.49, 21.716], [7.145, 5.657, 21.231], [8.892, 0.355, 23.189], [1.88, 4.458, 19.577], [0.152, 5.898, 19.125], [5.394, 9.493, 21.719], [7.151, 3.127, 21.423], [1.896, 2.796, 23.233], [0.071, 0.696, 19.14], [5.47, 1.834, 19.224], [5.295, 3.465, 17.714], [7.206, 4.522, 17.945], [0.147, 5.658, 21.23], [5.399, 4.243, 21.708], [5.396, 0.358, 23.196], [0.144, 6.9, 22.819], [3.455, 7.245, 17.334], [3.645, 6.901, 22.819], [7.087, 7.797, 18.018], [8.891, 8.045, 23.244], [5.247, 4.571, 19.534], [9.007, 3.446, 17.746], [5.186, 7.056, 19.19], [7.059, 6.072, 19.18], [0.145, 1.654, 22.813], [1.895, 5.601, 23.186], [3.649, 3.125, 21.421], [1.895, 0.354, 23.186], [0.143, 0.406, 21.23], [4.011, 2.408, 14.394], [7.123, 0.681, 19.226], [7.142, 6.901, 22.82], [5.553, 4.187, 15.941], [1.89, 3.189, 17.946], [1.895, 9.488, 21.714], [5.178, 8.376, 17.574], [3.544, 5.897, 19.098], [3.551, 9.795, 17.593], [0.18, 2.017, 17.47], [1.897, 1.772, 19.367], [3.601, 2.032, 17.475], [3.653, 0.406, 21.232], [1.895, 8.044, 23.242], [3.712, 0.672, 19.086], [9.134, 4.482, 19.578], [7.142, 0.407, 21.233], [0.147, 3.126, 21.419], [5.392, 8.048, 23.248], [1.899, 4.24, 21.708], [8.895, 5.603, 23.188], [5.398, 2.801, 23.234], [2.031, 5.433, 12.673], [1.551, 9.094, 15.827], [10.417, 5.367, 15.29], [7.928, -0.139, 17.393], [2.057, 8.562, 14.486], [7.064, 3.218, 14.726], [0.293, 4.578, 17.531], [0.1, 9.848, 17.664], [10.39, 0.508, 15.614], [0.967, 9.261, 13.506], [7.11, 0.579, 16.281], [1.896, 7.044, 14.362], [3.427, 9.093, 14.188], [4.071, 5.686, 15.35], [7.688, 6.636, 13.934], [7.947, 0.856, 15.06], [3.671, 0.529, 15.494], [5.807, -0.204, 16.198], [4.347, 5.232, 12.87]]}, "run_times": ["melt and quench of 2 cells with the learned potential PET-MAD, 64 runs (163 atoms): 2,156 to 5,299 s each on 4 vCPUs (AMD EPYC, Intel Xeon).", "r²SCAN relaxation, 128 runs (163 atoms): 114 to 1,486 s each on 16 vCPUs (AMD EPYC, Intel Xeon).", "HSE06 single point, 4 runs (163 atoms): 415 to 686 s each on 16 vCPUs (AMD EPYC, Intel Xeon)."]}